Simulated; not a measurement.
{"formula": "NiNb2O6", "space_group": "Pbcn", "property": "the paramagnet's gap, local moments and mass enhancement, from its d electrons' repulsion", "method": {"name": "DFT+DMFT, starting from the crystal as relaxed in r²SCAN+U (U = 2.4 eV on Ni)", "program": "w2dynamics 1.1.5; Quantum ESPRESSO 7.5; TRIQS 4.0.2", "settings": {"double_counting": "following", "bands": "pbesol", "kelvin": 600, "anion_u": true}, "run_in": "PBEsol+DMFT at 600 K", "by_quantity": ["band gap: PBEsol+DMFT at 600 K, paramagnetic"], "in_general": "Dynamical mean-field theory solves open d shells' density–density repulsion by quantum Monte Carlo, without magnetic order, spin–orbit coupling or correlations between atoms. It starts from DFT, with a fixed U lowering anions' p levels. U is from linear response (±0.5 eV), and J 70% of the atom's. Gaps are mostly within 1 eV of measurement (Fe₂O₃'s is nearly doubled), γ within about threefold. Some Mott insulators stay metallic. This calculation starts from PBEsol's bands. In our tests its gaps on r²SCAN's and PBEsol's bands differed by up to about 0.8 eV, either way. On r²SCAN's its γ was lower in 9 of 10 metals, typically by 15%, and so further below measurement in 8. On r²SCAN's bands over a third of the high-spin oxides of Mn, Fe and Co didn't settle, and so got no values. On PBEsol's, the fluoride MnF₂'s gap is 2 to 4 eV too narrow. Quantum ESPRESSO gives the bands and U. TRIQS gives the orbitals and lattice sums, and w2dynamics the Monte Carlo, which TRIQS repeats. Our own scripts run the loop, fit the self-energy, and derive gaps, masses and γ.", "caveats": ["A broad band may give none, though it holds many states. The gap is found from a self-energy that is continued from imaginary frequencies, so gaps that differ by under about 0.4 eV may differ only by noise.", "Hund's coupling, the double counting and the use of a U on anions were chosen here to suit measured gaps, masses and heat capacities, perhaps including this crystal's."]}, "structure": {"cell": {"a": 14.085, "b": 5.701, "c": 5.021}, "sites": [["Ni", "4c", 0, 0.1546, 0.25], ["Nb", "8d", 0.1589, 0.3173, 0.7456], ["O", "8d", 0.0787, 0.1155, 0.9109], ["O", "8d", 0.0945, 0.3929, 0.4214], ["O", "8d", 0.2442, 0.3763, 0.0751]], "relaxed_in": "r²SCAN+U (U = 2.4 eV on Ni)", "starting_structure": "a measured one from the Crystallography Open Database"}, "values": {"paramagnet's_state_by_DMFT_(insulator_semimetal_bad_metal_damped_metal_or_Fermi_liquid)": "insulator", "paramagnet's_gap_by_DMFT_in_eV": 3.5, "magnetic_ions'_share_of_the_states_at_the_poorer_edge_of_the_gap_by_DMFT_taken_as_0_if_there_is_no_gap_or_a_wide_band_sets_it_in_%": 4, "mass_enhancement_by_DMFT": null, "electronic_heat_capacity_coefficient_γ_by_DMFT_per_formula_unit_in_mJ/(mol_K²)": null, "paramagnet's_largest_lasting_local_moment_along_one_axis_by_DMFT_in_μB": 1.9, "largest_instantaneous_local_moment_along_one_axis_by_DMFT_in_μB": 1.9}, "notes_on_the_results": {"notes": ["DFT+DMFT of the paramagnet at 600 K, by w2dynamics and TRIQS on Quantum ESPRESSO's PBEsol bands without spin. The p levels are lowered by a fixed U, from linear response in other compounds: 8 eV on O. The d shells have U from linear response and J at 70% of the free atom's: 9.2 and 0.93 eV for Ni. Those of Nb have too few states just above or just below the Fermi level to count as open, and were left as bands.", "The paramagnet is an insulator, with a gap of 3.5 eV, where the bands have none. In their nearest 0.5 eV, the main bodies of states are 59% Ni d on the filled side and 4% Ni d on the empty one.", "Ni's d shell holds 8.09 electrons with its share of the bonds (8.25 in the bands), and that number fluctuates by ±0.37. Electrons in each orbital, lowest level first: t₂g 1.99; t₂g 1.99; t₂g 1.99; eg 1.05; eg 1.06.", "Ni's moment is 1.90 μB at any instant, as a root mean square along one axis, and 1.85 μB of that lasts rather than being screened. Its d states peak at about −2.2 eV from the middle of the gap. Peaks that lie over 1 eV away are rough, and may merge. A broad band may give none, though it holds many states. The gap is found from a self-energy that is continued from imaginary frequencies, so gaps that differ by under about 0.4 eV may differ only by noise."]}, "run_times": {"this_calculation": ["Quantum ESPRESSO, DFPT@PBEsol linear-response Hubbard U with its ground state (36 atoms, 1 perturbed atom, coarse k- and q-meshes): 35 min on 16 vCPUs (AMD EPYC)."]}}